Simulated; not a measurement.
{"formula": "Rb2LaScSe4", "space_group": "P2/m", "property": "orbital make-up of the electronic states", "method": {"name": "r²SCAN+rVV10, with Löwdin's projections of the states", "program": "our DFT code", "known_error": "In our tests on 61 crystals, our DFT code and VASP agreed within 0.05 eV on a centre and 1 point on a share nine times in ten, but another choice of orbitals often changes a share by 10 to 60% of itself, and typically moves a centre by 0.1 eV, or by 0.3 for an early metal's d and 0.7 for a metal's p."}, "notes": ["Our DFT code projects the states on free atoms' orbitals, made orthogonal by Löwdin's method, and our own script averages over energy, so counts and shares are approximate.", "A shell's centre is the mean energy of the middle 80% of its filled states, over all its element's atoms, and its marks are the means around their 10% and 90% points. Its count includes its share of the bonds, so a formally empty shell has one too.", "Energies are from the valence-band top, and states are counted down to −12 eV, or −17 for Rb 4p, La 5d, Sc 3d and Se 4p. A shell may have gaps between its marks, so its centre is a mean and needn't be a level. Weight in a distant band can pull a mark far out, and the centre too.", "The shares of the highest filled and the lowest empty state are means over any states that are degenerate with them. Those within 0.3 eV can differ, since a flatter band nearby can outweigh that state.", "The rest of the states lies in shells that aren't named, such as most elements' outer s, or in no orbital, as between the atoms. Most metals' empty p shells aren't projected on, so their neighbours' counts and shares take in part of that weight.", "The d shells of La and Sc are wide enough to take in part of the neighbours' states, so their weight in the filled states can be too high.", "The f shell of La is empty in the free atom, so its count is mixed in from other states, and its weight in the filled states depends much on the projection.", "These states are calculated without spin–orbit coupling, which would split Rb 4p and Se 4p.", "The remaining notes are on the crystal's structure and ground state.", "The gap in r²SCAN+rVV10 is typically 20 to 30% too narrow, by our tests."], "structure": {"cell": {"a": 7.326, "b": 4.225, "c": 8.243, "beta": 107.1}, "sites": [["Rb", "1a", 0, 0, 0], ["Rb", "1e", 0.5, 0.5, 0], ["La", "1f", 0, 0.5, 0.5], ["Sc", "1g", 0.5, 0, 0.5], ["Se", "2m", 0.2564, 0, 0.6999], ["Se", "2n", 0.2893, 0.5, 0.3088]], "relaxed_in": "r²SCAN+rVV10", "starting_structure": "a calculated one from the Alexandria database"}, "values": {"filled_shells": {"Rb 4p": {"electrons_per_atom": 6.0, "centre_eV": -10.58, "lower_mark_eV": -11.2, "upper_mark_eV": -10.1}, "La 5d": {"electrons_per_atom": 1.8, "centre_eV": null, "lower_mark_eV": null, "upper_mark_eV": -1.0}, "La 4f": {"electrons_per_atom": 0.2, "centre_eV": -0.87, "lower_mark_eV": -3.7, "upper_mark_eV": -0.3}, "Sc 3d": {"electrons_per_atom": 1.5, "centre_eV": null, "lower_mark_eV": null, "upper_mark_eV": -1.0}, "Se 4p": {"electrons_per_atom": 4.9, "centre_eV": -1.48, "lower_mark_eV": -2.6, "upper_mark_eV": -0.5}}, "shares_within_0.3_eV_of_the_valence_band_top_percent": {"Se 4p": 90, "La 4f": 4, "La 5d": 2, "Sc 3d": 1, "the rest": 3}, "shares_within_0.3_eV_of_the_conduction_band_bottom_percent": {"Sc 3d": 60, "La 5d": 20, "Se 4p": 6, "La 4f": 1, "the rest": 12}, "shares_of_the_highest_filled_state_percent": {"Se 4p": 93, "La 4f": 5, "the rest": 2}, "shares_of_the_lowest_empty_state_percent": {"Sc 3d": 54, "La 5d": 27, "Se 4p": 6, "the rest": 13}}, "ground_state": {"method": "r²SCAN+rVV10", "program": "our DFT code", "energy_above_hull_meV_per_atom": 37, "magnetic_order": "none"}, "notes_on_the_results": {"notes": ["Part of La 5d lies far down, among the s bands, which pull its lower mark down to −11.2 eV, and can pull its centre too, which comes out at −2.71 eV, so neither is given as a value.", "Part of Sc 3d lies far down, among the s bands, which pull its lower mark down to −6.9 eV, and can pull its centre too, which comes out at −1.71 eV, so neither is given as a value.", "The highest energy at which Rb 4p holds most of the states is −9.93 eV, and the next band begins 6.60 eV above that."]}, "run_times": {"this_property": ["Our DFT code, r²SCAN+rVV10 single point with density of states (8 atoms, 96 k-points, 728-point k-mesh for the density of states): 41 s on 16 vCPUs (Intel Xeon)."]}}